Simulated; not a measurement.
{"formula": "WMo3Se8", "space_group": "P-6m2", "property": "point defect", "of": {"defect": "Se vacancy", "site": ["Se", "2h", "1/3", "2/3", 0.4368]}, "method": {"name": "DD-RSH-CAM supercell at one k-point, with the atoms relaxed from where r²SCAN+rVV10 left them after a search in PBEsol, and corrected for its size, with r²SCAN+rVV10's changes of energy in a larger supercell of 228 atoms", "program": "VASP 6.6.1, with our DFT code for the band gap and the permittivities, and pydefect 0.10.1 for the correction", "known_error": "Seven anion vacancies' levels were 0.2 eV from measured ones on average; those tests had no larger supercell and no relaxation in the hybrid."}, "notes": ["An element's sites are numbered in the order in which the structure lists them."], "caution": "Some of these results are doubtful; see the notes after them.", "values": {"stable_charges": null, "transition_levels": null}, "structure": {"cell": {"a": 3.304, "c": 26.215}, "sites": [["W", "1a", 0, 0, 0], ["Mo", "1b", 0, 0, 0.5], ["Mo", "2h", "1/3", "2/3", 0.2502], ["Se", "2g", 0, 0, 0.187], ["Se", "2g", 0, 0, 0.3135], ["Se", "2h", "1/3", "2/3", 0.0635], ["Se", "2h", "1/3", "2/3", 0.4368]], "relaxed_in": "r²SCAN+rVV10", "starting_structure": "an ordered model of a disordered alloy, made by putting other elements into a structure from the Materials Project or the Crystallography Open Database and relaxing it with the learned potential PET-OMat"}, "ground_state": {"method": "r²SCAN+rVV10", "program": "our DFT code", "energy_above_hull_meV_per_atom": 0, "magnetic_order": "none"}, "notes_on_the_results": {"notes": ["Charges from +2 to −2 were calculated, in a supercell of 108 atoms whose images lie 9.9 Å apart. There, at one mean-value k-point, away from Γ, VASP relaxed 27 defect structures with PBEsol, and then, with r²SCAN+rVV10, the best at each charge that the defect held. A relaxation stops, often at its first step in the second functional, once it is predicted to gain under 4 meV more in the first or 8 meV in the second, and that gain is counted. One that runs out of steps may have up to 50 meV left. The size correction (after Kumagai and Oba) uses a static permittivity taken as 6.7 to 15.9 by axis. In our DFT code's perturbation theory with r²SCAN a polar vibration is too near zero in frequency to fix the permittivity, and that vibration is taken as real and very soft. Each of three sites of Se had its own search through the charges. The numbers here are for the site Se4, on which the defect costs least in r²SCAN+rVV10, to within 0.1 eV, in mid-gap. Of the four sites that Se has, only three were calculated.", "VASP then relaxed the perfect cell and three of the defect's structures in DD-RSH-CAM, on the same lattice but without dispersion forces. The perfect cell's atoms moved by up to 0.03 Å, which gained 0.49 eV, and the defect's structures were given the same moves beforehand. The valence-band top is the perfect cell's highest level, moved by r²SCAN's step from its k-point to the true top. The gap of 1.35 eV is DD-RSH-CAM's by our DFT code on r²SCAN's structure, less the 0.01 eV by which relaxing narrowed it at the cell's k-point. These values leave out spin–orbit coupling, which narrows the ground state's gap by 0.04 eV. DD-RSH-CAM's share of exact exchange falls from 100% at short range to 8% at long range, which is the inverse of the crystal's electronic permittivity, and is half way between at 0.4 Å. Where a band edge is made of d levels whose shell isn't full, DD-RSH-CAM's gap can be far too wide: by 1 to 3 eV in the monoxides from MnO to NiO (Liu et al., 2020, J. Phys.: Condens. Matter 32, 015502). In our tests it is 0.7 eV too wide in TiO₂, whose shell is empty, and in LiCoO₂, whose cobalt has no moment, it is 6.5 eV where HSE06 gives 4.2.", "With r²SCAN+rVV10, VASP also relaxed the states that are stable or nearly so in a larger supercell, of 228 atoms whose images lie 14.4 Å apart, and corrected them likewise. That changed their energies by −0.10 eV at 0, −0.12 eV at −1 and +0.08 eV at −2. DD-RSH-CAM wasn't run in that cell, and its energies at those charges are given the same changes. A still larger cell might move a level by up to as much again, either way.", "Its levels in DD-RSH-CAM aren't settled, since not every run finished soundly.", "Counting from the valence-band top, the study from r²SCAN+rVV10's energies, in HSE06's gap of 1.4 eV, has (0/−1) at 0.89 eV; (−1/−2) at 1.28 eV. That puts (0/−1) 0.49 eV and (−1/−2) 0.10 eV below HSE06's conduction-band bottom. Not all of that study's levels are settled.", "These further numbers aren't settled. By DD-RSH-CAM's own states, at 0 and −1, (0/−1) lies 0.51 eV below the conduction-band bottom.", "The remaining notes are on the crystal's structure and ground state.", "At its size, the gap in r²SCAN+rVV10 is typically 20 to 40% too narrow, by our tests, and can be under half the real one."]}, "run_times": {"this_property": ["Our DFT code, r²SCAN DFPT permittivity and Born charges with their ground state (12 atoms, 200 k-points, further k-points of its own for the field's response): 38 s on 16 vCPUs (AMD EPYC).", "Our DFT code, RPA@r²SCAN dielectric matrix at one q-point with its ground state (12 atoms, 9 k-points, 1,034 empty bands, 150 eV screening cutoff): 50 s on 16 vCPUs (AMD EPYC).", "Our DFT code, DD-RSH-CAM single point, 2 runs (12 atoms, 64 k-points): 48 to 52 s each on 16 vCPUs (AMD EPYC).", "Our DFT code, DD-RSH-CAM's screened stand-in single point with band energies (12 atoms, 64 k-points, bands at 4 k-points): 2.1 min on 16 vCPUs (AMD EPYC).", "Our DFT code, r²SCAN single point, 2 runs (12 atoms): 9 s (49 k-points) and 25 s (242 k-points) on 4 vCPUs (AMD EPYC).", "Our DFT code, r²SCAN single point with band energies, 3 runs (12 atoms): from 15 s (49 k-points, bands at 18 k-points) to 27 s (49 k-points, bands at 47 k-points) on 4 vCPUs (AMD EPYC), summing to 62 s.", "Our DFT code, HSE06 single point with band energies (12 atoms, 64 k-points, bands at 4 k-points): 95 s on 16 vCPUs (AMD EPYC).", "Our DFT code, r²SCAN DFPT Γ-point phonons, permittivity and Born charges with their ground state (12 atoms, 200 k-points, further k-points of its own for the field's response): 93 s on 16 vCPUs (AMD EPYC).", "pydefect, finite-size charge corrections, 29 runs: 2 to 4 s each on 4 vCPUs, summing to 74 s.", "Its runs, timed or not, include those on the perfect crystal, and the semilocal search for the defect's structures."]}}